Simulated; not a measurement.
{"formula": "P2Te2O9", "space_group": "Cc", "property": "a calculation that gave no result", "of": {"calculation": "a switching path"}, "method": {"name": "a switching path, for the crystal as relaxed in r²SCAN", "program": "The DFT code for the ground state"}, "notes": ["The remaining notes are on the crystal's structure and ground state.", "The gap in r²SCAN is typically 20 to 30% too narrow, by our tests.", "With spin–orbit coupling a gap in r²SCAN is usually too narrow, so it needn't be nearer the real one than the gap without."], "structure": {"cell": {"a": 5.373, "b": 13.675, "c": 9.606, "beta": 103.4}, "sites": [["P", "4a", 0, 0.0971, 0], ["P", "4a", 0.0588, 0.1832, 0.5913], ["Te", "4a", 0.0252, 0.4697, 0.0574], ["Te", "4a", 0.256, 0.2104, 0.2947], ["O", "4a", 0.0051, 0.2039, 0.9519], ["O", "4a", 0.0103, 0.1909, 0.4268], ["O", "4a", 0.0411, 0.2831, 0.6618], ["O", "4a", 0.0736, 0.0934, 0.1651], ["O", "4a", 0.1932, 0.0352, 0.9415], ["O", "4a", 0.2297, 0.4455, 0.4416], ["O", "4a", 0.3296, 0.1407, 0.6469], ["O", "4a", 0.3566, 0.3842, 0.1314], ["O", "4a", 0.4754, 0.1082, 0.3872]], "relaxed_in": "r²SCAN", "starting_structure": "a measured one from the Crystallography Open Database"}, "ground_state": {"method": "r²SCAN", "program": "dft", "energy_above_hull_meV_per_atom": 0, "magnetic_order": "none"}, "notes_on_the_results": {"notes": ["The polarisation would be the change from a reference, a non-polar structure halfway to the reversed crystal, and each one that DFT was given couldn't be relaxed, or changed too far as it relaxed. The search found only far references, which take a large shear, or a shift of over 1.2 Å for some atom or 0.56 Å as a root mean square. A real crystal may well not switch by so long a route. Of four far references that were found, DFT was given only the one that a learned potential, PET-OMat, chose after relaxing each itself. No value here is the potential's."]}, "run_times": {"this_calculation": ["The learned potential PET-OMat, screening of polarisation-switching paths (26 atoms, 4 paths): 52 s on 4 vCPUs (AMD EPYC).", "r²SCAN relaxation, unconverged (26 atoms, 32 k-points, 30 steps): 86 s on 16 vCPUs (AMD EPYC).", "r²SCAN relaxation, 2 runs (26 atoms): 17 s (24 k-points, 8 steps) and 28 s (112 k-points, 3 steps) on 16 vCPUs (AMD EPYC).", "r²SCAN single point (26 atoms, 280 k-points): 32 s on 16 vCPUs (AMD EPYC).", "Together these used 47 vCPU-minutes."]}}